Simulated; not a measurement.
{"formula": "CuTaF6", "space_group": "R-3", "property": "effective masses", "method": {"name": "r²SCAN without spin–orbit coupling or phonons, as the bare bands' conductivity masses, averaged over each edge's carriers at 300 K", "program": "The DFT code and BoltzTraP2 26.3.1"}, "notes": ["A carrier's mass is the harmonic mean over directions.", "The distance to the next band is the least at one k-point, among the states within 0.1 eV of the edge.", "Spin–orbit coupling on its heavy atoms can change the masses markedly.", "Coordinates of k are in the reciprocal axes of the conventional cell.", "The remaining notes are on the crystal's structure and ground state.", "r²SCAN puts Cu's and Ag's filled d levels too high, so such a compound's gap is typically 1 to 2 eV too narrow, and can close."], "caution": "Some of these results are doubtful; see the notes after them.", "values": {"electron_mass_mₑ": 6.5, "electron_masses_by_direction_mₑ": {"in the ab plane": 5.7, "along c": 9.3}, "electron_density_of_states_mass_mₑ": 12, "effective_density_of_conduction_states_at_300_K_per_cm3": 1e+21, "conduction_bottom_at": "zone-boundary point k = (0, 0.5, 1)", "distance_to_the_next_conduction_band_eV": 0.03, "hole_mass_mₑ": 6.6, "hole_masses_by_direction_mₑ": {"in the ab plane": 7.0, "along c": 6.0}, "hole_density_of_states_mass_mₑ": 26, "effective_density_of_valence_states_at_300_K_per_cm3": 3.3e+21, "valence_top_at": "zone-boundary point k = (0.5, 0, 0.5)", "distance_to_the_next_valence_band_eV": 0.0}, "structure": {"cell": {"a": 5.181, "c": 14.445}, "sites": [["Cu", "3a", 0, 0, 0], ["Ta", "3b", 0, 0, 0.5], ["F", "18f", 0.0219, 0.3772, 0.2438]], "relaxed_in": "r²SCAN", "starting_structure": "a calculated one from the Alexandria database"}, "ground_state": {"method": "r²SCAN", "program": "dft", "energy_above_hull_meV_per_atom": 55, "magnetic_order": "none"}, "notes_on_the_results": {"notes": ["The gap of these bands, 1.33 eV, is well under HSE06's with spin–orbit coupling, 2.69, so their edges may be other states than the real ones, or have other shapes."], "on_the_method": {"known_error": "We have no test on bands as narrow as its electrons' and holes', whose masses depend strongly on the functional, and whose real carriers often hop as small polarons."}}, "run_times": {"this_property": ["r²SCAN single point with band energies (8 atoms, 98 k-points, bands at 78 k-points): 8 s on 4 vCPUs (AMD EPYC).", "r²SCAN single point with band energies, 4 runs (8 atoms, 98 k-points): from 8 s (bands at 270 k-points) to 9 s (bands at 299 k-points) on 16 vCPUs (AMD EPYC), summing to 33 s.", "BoltzTraP2, band interpolation and Boltzmann transport (8 atoms, 5 bands, 607 irreducible k-points): 10 s on 4 vCPUs (Intel Xeon).", "Together these used 10 vCPU-minutes."]}}